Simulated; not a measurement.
{"material": "amorphous Nb₀.₆Ba₀.₄O₁.₃₈N₀.₃₅ on InGaSb₂", "family": "amorphous insulators on silicon, germanium and other cubic channels", "design": {"channel": "InGaSb2", "host": "Nb", "guest": "Ba", "share": 0.4, "nitrogen": 0.2}, "what": "one periodic stack of amorphous Nb₀.₆Ba₀.₄O₁.₃₈N₀.₃₅ and InGaSb₂(001), with two interfaces", "formula": "Ba23Ga24In24Nb35N23O88Sb40", "method": "A stack is periodic, with two abrupt interfaces on InGaSb₂(001), and has no native oxide, interlayer, hydrogen or fixed charge. Both of the channel's faces end in Ga and In. The insulator has just enough extra anions to take the electrons of the faces' cut bonds. The channel is an unstrained, ordered cell of eight atoms, and not a random alloy. The insulator was melted and quenched between the faces by the learned potential PET-MAD, with every mass set to 25 u, under restraints that keep the channel whole, its back bonds free of anions, the anions apart and the film unpolarised. Then r²SCAN relaxed it for up to about eight steps at one k-point, with the channel's inner planes held, and lined up the two sides by the potentials at their atoms. The insulator's edges are medians over 6 cells of the glass alone, which PET-MAD quenched and r²SCAN relaxed. They are from PBE0 with 1/ε∞ of exact exchange, in one snapshot of PET-MAD's zero-point and 300 K vibrations. The channel's edges are HSE06's at r²SCAN's lattice, with the valence edge raised as spin–orbit coupling raises r²SCAN's. The code is our DFT code, but for the channel's lattice and spin–orbit shift and the glass's ε∞, which are VASP's.", "check_against_measurements": {"summary": "This method failed its check, against internal photoemission from one group on 12 channels and photoemission from seven groups on silicon. Between channels, a change in the insulator's conduction edge over the channel's valence edge was 0.68 eV off (root mean square), where 0.5 was allowed and predicting no change gives 0.70. A change of insulator was 0.69 eV off for electrons, against 0.64, and 0.87 for holes, against 0.92. Without silica, both were about twice as far off as predicting no change. Against internal photoemission, the conduction edges of insulators other than silica lay 0.5 eV too low on silicon, on average, and 0.5 eV too high on germanium. Barriers for holes were 0.7 eV too high on average, and Al₂O₃'s and HfO₂'s on silicon 0.9 to 2.3 eV too high. Nine of the alloy channels weren't compared, SiGe among them. The channel's gap, which the barrier for electrons subtracts, is unchecked, as are the density, the permittivity and the bonds.", "properties": {}}, "caveats": ["The potential feels no long-range field, and it sets where the ions near the interface end up, and so the interface's dipole. Melting eight pairs again in r²SCAN moved their mean barriers by up to 0.7 eV, and the standard errors leave that out.", "A stack has a gap if r²SCAN gives it over 0.3 eV at its one k-point. The others are averaged in, and the mean is unsound if they are the majority.", "By our own rule, a cell is partly crystallised if its cations' strongest Bragg peak is over half a perfect crystal's. Glassy ones have 0.15 to 0.4 of it, and some lie between.", "The hybrid's gaps of these glasses can miss those of real films by about 2 eV either way. Silica's is 9.9 eV against a measured 8.9 (Afanas'ev and Stesmans, 2000)."], "caution": "Some of these results are doubtful; see the notes after them.", "this_stack": {"electron_barrier_ev": 1.203, "hole_barrier_ev": 3.332, "r2scan_gap_at_one_k_point_ev": 0.857}, "mean_of_all_stacks": {"electron_barrier_ev": 1.633, "hole_barrier_ev": 2.907, "percent_with_a_gap": 90.0}, "partly_crystallised": false, "strongest_bragg_peak_of_the_cations": 0.266, "mean_atom_of_the_channel_faces": {"bonds_to_insulator_anions": 2.062, "bonds_to_insulator_cations": 0.062, "bonds_along_the_face": 0.0, "share_with_under_four_bonds": 0.062}, "largest_force_left_ev_angstrom": 0.268, "quench_ps": 13.8, "structure_from_learned_potential": {"lattice_angstrom": [[12.697, 0.0, 0.0], [0.0, 12.697, 0.0], [0.0, 0.0, 37.856]], "sites_fractional": [["Ga", 0.9422, 0.9438, 0.4225], ["In", 0.2449, 0.2654, 0.4266], ["Ga", 0.9784, 0.4997, 0.4175], ["In", 0.2964, 0.8088, 0.42], ["Ga", 0.4431, 0.05, 0.4296], ["In", 0.7903, 0.2935, 0.4209], ["Ga", 0.5566, 0.5252, 0.4157], ["In", 0.7301, 0.7489, 0.4104], ["Sb", 0.1101, 0.3775, 0.3802], ["Sb", 0.364, 0.1474, 0.3754], ["Sb", 0.1111, 0.8747, 0.3812], ["Sb", 0.3967, 0.6351, 0.3826], ["Sb", 0.6315, 0.3745, 0.3739], ["Sb", 0.8815, 0.12, 0.3833], ["Sb", 0.5936, 0.895, 0.381], ["Sb", 0.8831, 0.6324, 0.3743], ["Ga", 0.9994, 0.2459, 0.3378], ["In", 0.2441, 0.9996, 0.3365], ["Ga", 0.0061, 0.752, 0.335], ["In", 0.2536, 0.5046, 0.3392], ["Ga", 0.5025, 0.2527, 0.3351], ["In", 0.7441, 0.9977, 0.3384], ["Ga", 0.5053, 0.7571, 0.3368], ["In", 0.7556, 0.5048, 0.333], ["Sb", 0.1164, 0.125, 0.2935], ["Sb", 0.3836, 0.375, 0.2935], ["Sb", 0.1164, 0.625, 0.2935], ["Sb", 0.3836, 0.875, 0.2935], ["Sb", 0.6164, 0.125, 0.2935], ["Sb", 0.8836, 0.375, 0.2935], ["Sb", 0.6164, 0.625, 0.2935], ["Sb", 0.8836, 0.875, 0.2935], ["Ga", 0.0, 0.0, 0.2516], ["In", 0.25, 0.25, 0.2516], ["Ga", 0.0, 0.5, 0.2516], ["In", 0.25, 0.75, 0.2516], ["Ga", 0.5, 0.0, 0.2516], ["In", 0.75, 0.25, 0.2516], ["Ga", 0.5, 0.5, 0.2516], ["In", 0.75, 0.75, 0.2516], ["Sb", 0.1164, 0.375, 0.2096], ["Sb", 0.3836, 0.125, 0.2096], ["Sb", 0.1164, 0.875, 0.2096], ["Sb", 0.3836, 0.625, 0.2096], ["Sb", 0.6164, 0.375, 0.2096], ["Sb", 0.8836, 0.125, 0.2096], ["Sb", 0.6164, 0.875, 0.2096], ["Sb", 0.8836, 0.625, 0.2096], ["Ga", 0.0, 0.25, 0.1677], ["In", 0.25, 0.0, 0.1677], ["Ga", 0.0, 0.75, 0.1677], ["In", 0.25, 0.5, 0.1677], ["Ga", 0.5, 0.25, 0.1677], ["In", 0.75, 0.0, 0.1677], ["Ga", 0.5, 0.75, 0.1677], ["In", 0.75, 0.5, 0.1677], ["Sb", 0.1164, 0.125, 0.1258], ["Sb", 0.3836, 0.375, 0.1258], ["Sb", 0.1164, 0.625, 0.1258], ["Sb", 0.3836, 0.875, 0.1258], ["Sb", 0.6164, 0.125, 0.1258], ["Sb", 0.8836, 0.375, 0.1258], ["Sb", 0.6164, 0.625, 0.1258], ["Sb", 0.8836, 0.875, 0.1258], ["Ga", 0.9967, 0.0015, 0.0818], ["In", 0.248, 0.2505, 0.0809], ["Ga", 0.9972, 0.5011, 0.0827], ["In", 0.2548, 0.7444, 0.0821], ["Ga", 0.5056, 0.9946, 0.0845], ["In", 0.7527, 0.2482, 0.082], ["Ga", 0.499, 0.5, 0.0813], ["In", 0.7493, 0.7518, 0.0809], ["Sb", 0.1045, 0.3784, 0.0374], ["Sb", 0.3831, 0.108, 0.0433], ["Sb", 0.1157, 0.8681, 0.0423], ["Sb", 0.3902, 0.6278, 0.0363], ["Sb", 0.6108, 0.3663, 0.0395], ["Sb", 0.9, 0.1432, 0.0396], ["Sb", 0.6192, 0.8831, 0.0378], ["Sb", 0.887, 0.6248, 0.0381], ["Ga", 0.9593, 0.3255, 0.9857], ["In", 0.2462, 0.9876, 0.997], ["Ga", 0.0436, 0.7131, 0.9957], ["In", 0.2381, 0.5076, 0.997], ["Ga", 0.5328, 0.1859, 0.0019], ["In", 0.7641, 0.0213, 1.0], ["Ga", 0.4693, 0.797, 0.9948], ["In", 0.755, 0.4874, 0.9993], ["O", 0.2786, 0.6231, 0.7499], ["O", 0.3953, 0.7686, 0.8476], ["O", 0.2346, 0.3764, 0.82], ["Nb", 0.6875, 0.8869, 0.5953], ["Nb", 0.908, 0.2567, 0.8303], ["O", 0.0281, 0.7567, 0.5082], ["O", 0.5921, 0.6129, 0.5953], ["Nb", 0.5744, 0.668, 0.5459], ["O", 0.6878, 0.7378, 0.8956], ["O", 0.739, 0.7418, 0.7251], ["Nb", 0.1655, 0.3429, 0.5999], ["Ba", 0.8566, 0.5207, 0.9098], ["Ba", 0.772, 0.2576, 0.7476], ["O", 0.0237, 0.3898, 0.5851], ["Ba", 0.0771, 0.3895, 0.503], ["Ba", 0.4306, 0.0007, 0.7453], ["O", 0.7801, 0.8773, 0.8438], ["O", 0.5564, 0.3615, 0.7205], ["Ba", 0.1571, 0.3907, 0.889], ["O", 0.797, 0.3821, 0.5562], ["O", 0.8725, 0.1351, 0.6607], ["Ba", 0.3202, 0.1993, 0.5165], ["O", 0.1264, 0.9367, 0.9608], ["O", 0.7499, 0.0509, 0.7184], ["Ba", 0.1936, 0.6581, 0.6323], ["O", 0.576, 0.5295, 0.5301], ["N", 0.7638, 0.7105, 0.7916], ["O", 0.5758, 0.4092, 0.6544], ["O", 0.0486, 0.5758, 0.4532], ["O", 0.4688, 0.2511, 0.9607], ["O", 0.0415, 0.0081, 0.7457], ["O", 0.5028, 0.6041, 0.885], ["N", 0.4841, 0.1666, 0.4568], ["O", 0.9179, 0.5406, 0.5326], ["Nb", 0.1411, 0.6202, 0.7341], ["Ba", 0.8486, 0.8477, 0.507], ["Nb", 0.5329, 0.461, 0.773], ["Nb", 0.1044, 0.6751, 0.926], ["Nb", 0.7447, 0.0819, 0.6713], ["N", 0.5213, 0.7474, 0.9505], ["O", 0.3628, 0.1842, 0.7702], ["O", 0.2169, 0.004, 0.8698], ["Nb", 0.3246, 0.252, 0.948], ["N", 0.5833, 0.7384, 0.8238], ["Ba", 0.3755, 0.5047, 0.5017], ["O", 0.7378, 0.9497, 0.5568], ["O", 0.0362, 0.0728, 0.9179], ["O", 0.2626, 0.3848, 0.9566], ["Nb", 0.5468, 0.2932, 0.4717], ["Nb", 0.9576, 0.1987, 0.9074], ["O", 0.4712, 0.2373, 0.6251], ["O", 0.6603, 0.6105, 0.4342], ["O", 0.4864, 0.6124, 0.7848], ["N", 0.7772, 0.7565, 0.5985], ["Ba", 0.7509, 0.5088, 0.4895], ["Ba", 0.217, 0.8125, 0.8136], ["Nb", 0.3538, 0.2846, 0.7354], ["N", 0.0144, 0.1526, 0.8551], ["O", 0.2638, 0.3521, 0.4713], ["O", 0.8207, 0.1601, 0.9107], ["O", 0.1795, 0.5742, 0.5157], ["N", 0.1296, 0.4863, 0.7677], ["Ba", 0.9395, 0.5826, 0.7985], ["Ba", 0.7193, 0.9576, 0.9053], ["O", 0.9895, 0.6043, 0.6025], ["O", 0.4311, 0.1853, 0.7029], ["O", 0.9469, 0.6009, 0.7263], ["O", 0.687, 0.7174, 0.5211], ["O", 0.6423, 0.1216, 0.9779], ["O", 0.1416, 0.7393, 0.6976], ["O", 0.6339, 0.3577, 0.7864], ["O", 0.99, 0.9855, 0.4674], ["Nb", 0.4093, 0.8561, 0.6141], ["Nb", 0.0326, 0.0786, 0.7893], ["N", 0.1522, 0.5226, 0.6891], ["N", 0.5452, 0.8403, 0.5885], ["Ba", 0.3469, 0.8711, 0.913], ["O", 0.5326, 0.4735, 0.8265], ["O", 0.9835, 0.3198, 0.7272], ["N", 0.898, 0.1325, 0.7918], ["O", 0.233, 0.7481, 0.4683], ["Nb", 0.0934, 0.074, 0.4889], ["O", 0.5431, 0.2551, 0.8583], ["N", 0.1252, 0.3076, 0.6501], ["Nb", 0.5208, 0.2732, 0.6729], ["O", 0.9366, 0.3273, 0.8765], ["O", 0.887, 0.413, 0.4419], ["Nb", 0.1133, 0.8796, 0.7174], ["Ba", 0.0563, 0.1508, 0.6913], ["O", 0.3655, 0.8866, 0.979], ["Nb", 0.3803, 0.1257, 0.6084], ["O", 0.6747, 0.5583, 0.9506], ["Nb", 0.8967, 0.4712, 0.5736], ["O", 0.9502, 0.8413, 0.7177], ["O", 0.8482, 0.6421, 0.8545], ["N", 0.3869, 0.4186, 0.7631], ["O", 0.3836, 0.9471, 0.8087], ["Ba", 0.6709, 0.2879, 0.9363], ["O", 0.6391, 0.6052, 0.6702], ["O", 0.2347, 0.8945, 0.7432], ["O", 0.7605, 0.2699, 0.8302], ["O", 0.6911, 0.4187, 0.879], ["O", 0.2953, 0.8378, 0.584], ["O", 0.3075, 0.2462, 0.8998], ["N", 0.8616, 0.956, 0.959], ["O", 0.3835, 0.7514, 0.6471], ["O", 0.3773, 0.9318, 0.4467], ["Nb", 0.117, 0.668, 0.486], ["Nb", 0.9226, 0.7263, 0.6166], ["N", 0.8617, 0.6828, 0.6603], ["N", 0.3761, 0.9947, 0.6324], ["O", 0.6948, 0.2978, 0.4673], ["O", 0.0259, 0.2789, 0.9425], ["Nb", 0.2718, 0.4847, 0.7915], ["N", 0.8408, 0.3853, 0.9667], ["O", 0.0842, 0.7149, 0.7675], ["O", 0.5077, 0.4297, 0.4511], ["O", 0.5938, 0.9639, 0.7962], ["Ba", 0.7894, 0.9316, 0.7738], ["O", 0.4981, 0.3141, 0.5173], ["Ba", 0.3457, 0.8758, 0.5149], ["O", 0.2409, 0.4535, 0.6182], ["Nb", 0.5097, 0.8932, 0.8279], ["N", 0.9601, 0.3595, 0.7995], ["Nb", 0.6261, 0.6963, 0.7696], ["O", 0.2158, 0.3348, 0.5532], ["O", 0.174, 0.0112, 0.5246], ["O", 0.5468, 0.7978, 0.747], ["O", 0.9918, 0.9005, 0.8893], ["O", 0.1944, 0.7504, 0.8975], ["O", 0.3686, 0.3708, 0.6837], ["N", 0.1537, 0.6292, 0.9716], ["O", 0.7054, 0.9717, 0.6375], ["Nb", 0.8732, 0.719, 0.7098], ["Nb", 0.5952, 0.6559, 0.9239], ["Nb", 0.7108, 0.6293, 0.626], ["O", 0.8415, 0.8495, 0.4374], ["Nb", 0.6299, 0.3539, 0.8417], ["O", 0.2632, 0.1334, 0.9657], ["O", 0.4154, 0.0861, 0.5643], ["O", 0.1294, 0.959, 0.6781], ["Nb", 0.2177, 0.3917, 0.6786], ["Ba", 0.3603, 0.1543, 0.8408], ["O", 0.058, 0.9611, 0.8205], ["Nb", 0.0736, 0.0146, 0.8706], ["Ba", 0.1494, 0.9773, 0.6001], ["O", 0.0584, 0.5591, 0.8998], ["Nb", 0.4633, 0.6416, 0.8386], ["O", 0.4479, 0.704, 0.5257], ["O", 0.0256, 0.8261, 0.6165], ["Nb", 0.6421, 0.4727, 0.6966], ["O", 0.1183, 0.1993, 0.7814], ["O", 0.0335, 0.1881, 0.508], ["N", 0.6446, 0.1955, 0.6711], ["N", 0.7901, 0.5167, 0.6123], ["Nb", 0.0737, 0.3394, 0.7644], ["N", 0.2095, 0.3051, 0.7245], ["O", 0.2423, 0.1812, 0.603], ["N", 0.6114, 0.5561, 0.7406], ["O", 0.5231, 0.9542, 0.8714], ["Ba", 0.4295, 0.6739, 0.7084], ["Nb", 0.7442, 0.7385, 0.8425], ["O", 0.7724, 0.4203, 0.7012], ["Ba", 0.6052, 0.3887, 0.5827], ["O", 0.1889, 0.1301, 0.4566], ["Nb", 0.9918, 0.9113, 0.9422], ["Ba", 0.9489, 0.463, 0.671], ["N", 0.9885, 0.7543, 0.9477], ["O", 0.317, 0.5861, 0.8252]]}, "structure_after_r2scan": {"lattice_angstrom": [[12.697, 0.0, 0.0], [0.0, 12.697, 0.0], [0.0, 0.0, 37.856]], "sites_fractional": [["Ga", 0.9398, 0.9383, 0.4227], ["In", 0.2425, 0.2558, 0.4258], ["Ga", 0.9799, 0.4872, 0.4152], ["In", 0.2908, 0.8051, 0.4209], ["Ga", 0.443, 0.0414, 0.4303], ["In", 0.7861, 0.2829, 0.4197], ["Ga", 0.5483, 0.5189, 0.4159], ["In", 0.7268, 0.7436, 0.4107], ["Sb", 0.1122, 0.3704, 0.3787], ["Sb", 0.3662, 0.1414, 0.376], ["Sb", 0.1085, 0.8707, 0.3819], ["Sb", 0.3926, 0.6345, 0.383], ["Sb", 0.629, 0.3714, 0.3742], ["Sb", 0.8818, 0.1142, 0.3832], ["Sb", 0.5912, 0.8907, 0.3817], ["Sb", 0.8823, 0.6288, 0.3753], ["Ga", 0.9968, 0.2426, 0.3367], ["In", 0.2414, 0.9975, 0.3366], ["Ga", 0.0037, 0.7497, 0.3348], ["In", 0.2531, 0.5039, 0.3387], ["Ga", 0.5009, 0.2507, 0.3347], ["In", 0.7421, 0.9958, 0.3383], ["Ga", 0.5029, 0.7543, 0.3364], ["In", 0.7538, 0.5028, 0.3332], ["Sb", 0.1164, 0.125, 0.2935], ["Sb", 0.3836, 0.375, 0.2935], ["Sb", 0.1164, 0.625, 0.2935], ["Sb", 0.3836, 0.875, 0.2935], ["Sb", 0.6164, 0.125, 0.2935], ["Sb", 0.8836, 0.375, 0.2935], ["Sb", 0.6164, 0.625, 0.2935], ["Sb", 0.8836, 0.875, 0.2935], ["Ga", 0.0, 0.0, 0.2516], ["In", 0.25, 0.25, 0.2516], ["Ga", 0.0, 0.5, 0.2516], ["In", 0.25, 0.75, 0.2516], ["Ga", 0.5, 0.0, 0.2516], ["In", 0.75, 0.25, 0.2516], ["Ga", 0.5, 0.5, 0.2516], ["In", 0.75, 0.75, 0.2516], ["Sb", 0.1164, 0.375, 0.2096], ["Sb", 0.3836, 0.125, 0.2096], ["Sb", 0.1164, 0.875, 0.2096], ["Sb", 0.3836, 0.625, 0.2096], ["Sb", 0.6164, 0.375, 0.2096], ["Sb", 0.8836, 0.125, 0.2096], ["Sb", 0.6164, 0.875, 0.2096], ["Sb", 0.8836, 0.625, 0.2096], ["Ga", 0.0, 0.25, 0.1677], ["In", 0.25, 0.0, 0.1677], ["Ga", 0.0, 0.75, 0.1677], ["In", 0.25, 0.5, 0.1677], ["Ga", 0.5, 0.25, 0.1677], ["In", 0.75, 0.0, 0.1677], ["Ga", 0.5, 0.75, 0.1677], ["In", 0.75, 0.5, 0.1677], ["Sb", 0.1164, 0.125, 0.1258], ["Sb", 0.3836, 0.375, 0.1258], ["Sb", 0.1164, 0.625, 0.1258], ["Sb", 0.3836, 0.875, 0.1258], ["Sb", 0.6164, 0.125, 0.1258], ["Sb", 0.8836, 0.375, 0.1258], ["Sb", 0.6164, 0.625, 0.1258], ["Sb", 0.8836, 0.875, 0.1258], ["Ga", 0.9997, 0.0004, 0.0826], ["In", 0.2484, 0.2509, 0.0816], ["Ga", 0.9974, 0.5016, 0.0832], ["In", 0.2557, 0.7429, 0.0825], ["Ga", 0.5054, 0.9956, 0.0843], ["In", 0.7496, 0.2514, 0.0824], ["Ga", 0.4981, 0.5008, 0.0817], ["In", 0.7473, 0.7542, 0.0812], ["Sb", 0.101, 0.3722, 0.0394], ["Sb", 0.3831, 0.1109, 0.0431], ["Sb", 0.1173, 0.8679, 0.043], ["Sb", 0.3907, 0.6267, 0.036], ["Sb", 0.6065, 0.3674, 0.0393], ["Sb", 0.8945, 0.1399, 0.0401], ["Sb", 0.6182, 0.8841, 0.0372], ["Sb", 0.8855, 0.6268, 0.0393], ["Ga", 0.9426, 0.3079, 0.9932], ["In", 0.2473, 0.9902, 0.9979], ["Ga", 0.0405, 0.7152, 0.9989], ["In", 0.2353, 0.5008, 0.0004], ["Ga", 0.5324, 0.1899, 0.0018], ["In", 0.7615, 0.0199, 0.9983], ["Ga", 0.4669, 0.7968, 0.995], ["In", 0.753, 0.4899, 0.0009], ["O", 0.2891, 0.6344, 0.7547], ["O", 0.412, 0.7756, 0.8441], ["O", 0.2594, 0.3789, 0.8181], ["Nb", 0.6901, 0.8998, 0.6002], ["Nb", 0.9314, 0.2546, 0.8293], ["O", 0.0137, 0.7356, 0.5073], ["O", 0.5809, 0.6092, 0.5856], ["Nb", 0.582, 0.6422, 0.5352], ["O", 0.6941, 0.7531, 0.8958], ["O", 0.7678, 0.7435, 0.7261], ["Nb", 0.1812, 0.3407, 0.6005], ["Ba", 0.8673, 0.5224, 0.9139], ["Ba", 0.7939, 0.2717, 0.7437], ["O", 0.0428, 0.377, 0.5827], ["Ba", 0.0781, 0.3757, 0.504], ["Ba", 0.491, 0.0229, 0.7436], ["O", 0.8014, 0.8862, 0.8459], ["O", 0.5763, 0.3767, 0.7186], ["Ba", 0.1736, 0.4, 0.8837], ["O", 0.8116, 0.3609, 0.5753], ["O", 0.8801, 0.1391, 0.6826], ["Ba", 0.3271, 0.1816, 0.5139], ["O", 0.1083, 0.9588, 0.9664], ["O", 0.7076, 0.0474, 0.7221], ["Ba", 0.1953, 0.6641, 0.6322], ["O", 0.5923, 0.5051, 0.5216], ["N", 0.785, 0.7183, 0.7936], ["O", 0.5911, 0.4179, 0.6506], ["O", 0.0446, 0.5593, 0.4534], ["O", 0.4691, 0.2545, 0.9606], ["O", 0.0872, 0.0115, 0.747], ["O", 0.5164, 0.6124, 0.8843], ["N", 0.4856, 0.1565, 0.4585], ["O", 0.9181, 0.5059, 0.5323], ["Nb", 0.1502, 0.6262, 0.7375], ["Ba", 0.8458, 0.8507, 0.5061], ["Nb", 0.5588, 0.4722, 0.7711], ["Nb", 0.1133, 0.6725, 0.9311], ["Nb", 0.7466, 0.0899, 0.6775], ["N", 0.5266, 0.752, 0.9511], ["O", 0.3975, 0.1993, 0.7691], ["O", 0.2267, 0.9872, 0.8661], ["Nb", 0.3258, 0.2534, 0.9468], ["N", 0.6039, 0.7484, 0.8241], ["Ba", 0.3667, 0.4832, 0.5014], ["O", 0.7355, 0.9442, 0.5582], ["O", 0.0299, 0.0629, 0.9109], ["O", 0.2619, 0.3834, 0.9573], ["Nb", 0.5482, 0.2851, 0.4715], ["Nb", 0.9575, 0.193, 0.9114], ["O", 0.4804, 0.2331, 0.6232], ["O", 0.6517, 0.6057, 0.4345], ["O", 0.5114, 0.6239, 0.7832], ["N", 0.7718, 0.7702, 0.6095], ["Ba", 0.7676, 0.5087, 0.4809], ["Ba", 0.2431, 0.8247, 0.8063], ["Nb", 0.3785, 0.2972, 0.7336], ["N", 0.0387, 0.1391, 0.8452], ["O", 0.2597, 0.3351, 0.4725], ["O", 0.818, 0.1646, 0.9106], ["O", 0.1752, 0.5655, 0.5153], ["N", 0.1479, 0.4905, 0.769], ["Ba", 0.9604, 0.5893, 0.8045], ["Ba", 0.7183, 0.9689, 0.904], ["O", 0.003, 0.5723, 0.6078], ["O", 0.4556, 0.1953, 0.7017], ["O", 0.9713, 0.6016, 0.7315], ["O", 0.6995, 0.702, 0.5162], ["O", 0.6418, 0.1254, 0.9779], ["O", 0.1369, 0.7383, 0.7005], ["O", 0.6592, 0.3675, 0.7848], ["O", 0.9863, 0.9792, 0.4683], ["Nb", 0.4058, 0.8657, 0.6184], ["Nb", 0.054, 0.088, 0.7912], ["N", 0.1762, 0.529, 0.6914], ["N", 0.5471, 0.8558, 0.599], ["Ba", 0.3624, 0.8712, 0.9118], ["O", 0.5608, 0.4848, 0.8246], ["O", 0.0034, 0.3286, 0.7294], ["N", 0.921, 0.1433, 0.786], ["O", 0.2235, 0.7426, 0.4687], ["Nb", 0.0955, 0.0615, 0.4887], ["O", 0.5596, 0.2642, 0.8558], ["N", 0.1333, 0.3215, 0.6527], ["Nb", 0.5338, 0.2836, 0.6689], ["O", 0.9657, 0.3118, 0.8789], ["O", 0.8891, 0.3988, 0.4396], ["Nb", 0.1322, 0.8892, 0.7161], ["Ba", 0.0853, 0.1579, 0.693], ["O", 0.3626, 0.8857, 0.9789], ["Nb", 0.3762, 0.1259, 0.6104], ["O", 0.6821, 0.5676, 0.9506], ["Nb", 0.9114, 0.4628, 0.5773], ["O", 0.9697, 0.8528, 0.7252], ["O", 0.8568, 0.647, 0.8585], ["N", 0.4118, 0.4321, 0.7617], ["O", 0.4084, 0.9552, 0.8035], ["Ba", 0.6689, 0.2941, 0.936], ["O", 0.6463, 0.6191, 0.666], ["O", 0.2647, 0.881, 0.7355], ["O", 0.7848, 0.2758, 0.83], ["O", 0.7097, 0.4203, 0.879], ["O", 0.2955, 0.8375, 0.5868], ["O", 0.3111, 0.2498, 0.8982], ["N", 0.8601, 0.9591, 0.9563], ["O", 0.3811, 0.7619, 0.6516], ["O", 0.3753, 0.9248, 0.4489], ["Nb", 0.1102, 0.6558, 0.4848], ["Nb", 0.9212, 0.7004, 0.616], ["N", 0.9173, 0.6927, 0.6646], ["N", 0.373, 0.0034, 0.638], ["O", 0.6961, 0.2917, 0.468], ["O", 0.0098, 0.2493, 0.9522], ["Nb", 0.295, 0.4906, 0.79], ["N", 0.8383, 0.3823, 0.9699], ["O", 0.0983, 0.7154, 0.773], ["O", 0.5006, 0.417, 0.4507], ["O", 0.6215, 0.9765, 0.7999], ["Ba", 0.8117, 0.9399, 0.775], ["O", 0.4988, 0.3026, 0.5176], ["Ba", 0.3408, 0.8571, 0.5146], ["O", 0.2607, 0.4502, 0.6205], ["Nb", 0.5274, 0.9006, 0.8265], ["N", 0.9925, 0.3651, 0.8043], ["Nb", 0.652, 0.7053, 0.7682], ["O", 0.2445, 0.3336, 0.5558], ["O", 0.1749, 0.9924, 0.5237], ["O", 0.5754, 0.8126, 0.748], ["O", 0.0168, 0.8822, 0.8885], ["O", 0.2208, 0.7369, 0.9076], ["O", 0.3908, 0.376, 0.6822], ["N", 0.1477, 0.6223, 0.9773], ["O", 0.721, 0.9958, 0.6383], ["Nb", 0.9061, 0.7249, 0.7139], ["Nb", 0.605, 0.6659, 0.9238], ["Nb", 0.6906, 0.642, 0.6186], ["O", 0.8371, 0.8465, 0.4379], ["Nb", 0.6517, 0.3599, 0.8401], ["O", 0.2677, 0.1343, 0.9649], ["O", 0.4013, 0.073, 0.5672], ["O", 0.1359, 0.9593, 0.6744], ["Nb", 0.2377, 0.4027, 0.6765], ["Ba", 0.3684, 0.1652, 0.8371], ["O", 0.0641, 0.9487, 0.8161], ["Nb", 0.0833, 0.9961, 0.8652], ["Ba", 0.1397, 0.9667, 0.5958], ["O", 0.0672, 0.5584, 0.9026], ["Nb", 0.4845, 0.6492, 0.8372], ["O", 0.4534, 0.6854, 0.5191], ["O", 0.0242, 0.7974, 0.6044], ["Nb", 0.6562, 0.4853, 0.6933], ["O", 0.1476, 0.2032, 0.7804], ["O", 0.0425, 0.1738, 0.5113], ["N", 0.662, 0.2121, 0.6712], ["N", 0.8023, 0.5577, 0.6065], ["Nb", 0.0965, 0.3437, 0.7658], ["N", 0.2336, 0.3153, 0.7253], ["O", 0.2366, 0.1825, 0.6074], ["N", 0.6358, 0.5674, 0.7384], ["O", 0.5282, 0.9598, 0.8705], ["Ba", 0.4304, 0.7018, 0.7138], ["Nb", 0.7611, 0.7484, 0.8443], ["O", 0.7871, 0.4343, 0.6973], ["Ba", 0.6115, 0.3698, 0.5775], ["O", 0.1898, 0.1181, 0.4565], ["Nb", 0.9929, 0.915, 0.9413], ["Ba", 0.9716, 0.4704, 0.6734], ["N", 0.9981, 0.7591, 0.951], ["O", 0.342, 0.5848, 0.8255]]}, "definitions": "The barrier for holes is the channel's valence edge less the insulator's, and that for electrons is the insulator's conduction edge less the channel's. By our own rule, the glass's valence edge passes over one filled level for every 20 anions, which in oxides usually puts it 0.2 to 0.7 eV under the highest, and with nitrogen can put it further. Its conduction edge passes over up to as many empty levels that are spread over fewer than ten atoms.", "notes_on_the_results": {"caveats": ["The channel has next to no gap in this calculation, and any that the real one has would lower the barrier for electrons."]}, "run_times": ["r²SCAN and HSE06 on the channel's crystal in our DFT code (8 atoms): 296 s on 16 vCPUs (Intel Xeon).", "melt, quench and vibrations of the glass with PET-MAD, 6 runs (96 atoms): 869 to 2,609 s each on 4 vCPUs (AMD EPYC, Intel Xeon).", "r²SCAN relaxation of the glass in our DFT code, 6 runs (96 atoms): 337 to 825 s each on 16 vCPUs (AMD EPYC, Intel Xeon).", "levels of the glass in our DFT code, once with HSE06 and twice with dielectric-dependent PBE0, 6 runs (96 atoms): 291 to 549 s each on 16 vCPUs (AMD EPYC).", "melt and quench of the insulator on the channel with PET-MAD, 10 runs (257 atoms): 1,080 to 1,314 s each on 16 vCPUs (AMD EPYC).", "r²SCAN relaxation of the stack in our DFT code, 10 runs (257 atoms): 516 to 877 s each on 16 vCPUs (AMD EPYC, Intel Xeon)."]}